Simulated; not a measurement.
{"formula": "Rh2InGa", "space_group": "P4/mmm", "property": "plasma frequency and Fermi velocity", "method": {"name": "r²SCAN", "program": "The DFT code and BoltzTraP2 26.3.1", "known_error": "In our tests on 28 metals, its plasma frequencies missed the measured ones by 13% in the median and were mostly too high, most of all in the magnets Fe and FeSn, at 1.7 and 2.6 times the measured."}, "notes": ["BoltzTraP2 interpolated the bands from 5256 irreducible k-points. The sums over the Fermi surface are at 300 K, without spin–orbit coupling. The plasma frequency is Drude's, unscreened. All electrons are taken to have one mean free path λ, which isn't calculated. Correlations that make electrons heavier are left out."], "caution": "The crystal's structure or ground state is in some doubt; see the notes after the results.", "values": {"plasma_frequency_eV": 4.83, "rms_fermi_velocity_1e5_m_per_s": 6.45, "resistivity_times_mean_free_path_1e-16_ohm_m2": 15.1, "lowest_plasma_frequency_eV": 4.39, "highest_plasma_frequency_eV": 5.59, "resistivity_times_mean_free_path_along_best_axis_1e-16_ohm_m2": 10.1, "resistivity_times_mean_free_path_along_worst_axis_1e-16_ohm_m2": 20.2}, "structure": {"cell": {"a": 4.309, "c": 3.246}, "sites": [["Rh", "2e", 0, 0.5, 0.5], ["In", "1a", 0, 0, 0], ["Ga", "1c", 0.5, 0.5, 0]], "relaxed_in": "r²SCAN", "starting_structure": "a calculated one from the Alexandria database"}, "ground_state": {"method": "r²SCAN", "program": "dft", "energy_above_hull_meV_per_atom": 69, "magnetic_order": "none"}, "notes_on_the_results": {"notes": ["The plasma frequency is 4.39 eV in the ab plane and 5.59 along c, with a root mean square of 4.83. On their own k-mesh, these sums have 0.32 states per eV and atom at the Fermi level.", "The resistivity times λ is 20.2 × 10⁻¹⁶ Ω m² in the ab plane and 10.1 along c, with a harmonic mean of 15.1.", "The remaining notes are on the crystal's structure and ground state.", "Another structure of this formula, one from Alexandria in space group P4/mmm too but with its atoms arranged differently, lies 60 meV per atom below the crystal."]}, "run_times": {"this_property": ["r²SCAN single point with band energies, 7 runs (4 atoms, 700 k-points): from 9 s (bands at 125 k-points) to 21 s (bands at 320 k-points) on 4 vCPUs (Intel Xeon), summing to 94 s.", "r²SCAN single point with band energies, 3 runs (4 atoms, 700 k-points): from 7 s to 12 s (both of those: bands at 2,628 k-points) on 16 vCPUs, summing to 29 s.", "BoltzTraP2, band interpolation and Boltzmann transport, 4 runs (4 atoms, 4 bands): from 10 s (308 irreducible k-points) to 31 s (1,976 irreducible k-points) on 4 vCPUs (Intel Xeon), summing to 64 s.", "BoltzTraP2, band interpolation and Boltzmann transport (4 atoms, 4 bands, 5,256 irreducible k-points): 2.1 min on 32 vCPUs (AMD EPYC).", "Together these used 85 vCPU-minutes."]}}